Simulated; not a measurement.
{"material": "amorphous SiO₂/largely crystalline HfO₂ with an oxide layer of Lu", "family": "dipole layers between amorphous silica and largely crystalline hafnia", "design": {"dopant": "Lu", "codopant": null, "share": 50}, "added_cations_1e14_per_cm2": {"Lu": 7.26}, "method": "Learned potentials made this structure. NEP89 quenched the two films, and PET-MAD relaxed them, and then, with every mass set to 25 u, melted the middle of the stack at 5000 K, held it at 3200 K for 4.5 ps, cooled it to 1400 K in 9 ps and then to 100 K, and relaxed it. r²SCAN at 500 eV (PAW, Γ point, dipole correction) then relaxed it for up to 12 steps, towards 0.12 eV/Å. Atoms tagged 0 stayed where the potentials put them, and those tagged 2 moved as one body. The undoped stacks' and crystalline oxides' values were calculated beforehand in the DFT code, with the same PAW files. A threshold shift is the vacuum step of a blank, which is the same stack with a layer of HfO₂, less this stack's.", "check_against_measurements": "This method missed its check: for six elements, differences between mean shifts were 0.32 V off, where 0.25 was allowed and predicting no change gives 0.44. That supports a large change's direction, and not its size. The other quantities are unchecked. No measured shift was compared for Lu.", "limits": "There is no silicon channel, gate metal or fixed charge, and the layer was put at the interface by hand. The potentials have no explicit long-range electrostatics. PET-MAD's energies favour large dipoles more than r²SCAN's do, so it probably exaggerates differences between layers. The slab's free faces can set its gap. The melt's height is fixed by an assumed volume for each oxide, which the added thickness mostly repeats.", "note": "This is one small glass. Its step scatters from glass to glass by 0.6 to 1.2 V, depending on the layer, so only the mean of many is a prediction. A state's shares are as the DFT code divides it among the atoms, and another division would give other shares.", "zero_of_the_shifts": "The blank only adds HfO₂ to HfO₂, which should shift nothing, yet its vacuum step lies 0.26 ± 0.05 V from that of the stack with no layer, for an unknown cause. So the zero of these shifts is unsure by about that much, and those from the blank were mostly more negative than the measured ones. This layer's mean shift is negative from the blank and positive from the stack with no layer, so the calculation doesn't show which way it moves a threshold.", "threshold_shift_of_all_cells_V": {"mean": -0.252, "standard_error": 0.076, "cells": 128, "mean_from_the_stack_with_no_layer": 0.013}, "r2SCAN": {"vacuum_step_hafnia_less_silica_eV": -1.257, "slab_gap_eV": 3.875, "highest_filled_state_shares": {"O": 0.91, "Si": 0.04, "Hf": 0.0, "Lu": 0.05}, "lowest_empty_state_shares": {"O": 0.39, "Si": 0.0, "Hf": 0.6, "Lu": 0.01}, "threshold_shift_V": 0.112, "largest_force_left_eV_per_angstrom": 0.061, "dopants": {"Lu": {"effective_coordination_number": 4.92, "oxygen_bond_angstrom": 2.179, "share_of_its_oxygens_on_Si": 0.66, "share_of_its_oxygens_on_Hf": 0.44}}, "Si_O_Si_bridges": 37, "oxygens_on_one_Si": 22, "O_O_bonds": 0}, "structure_from_the_learned_potentials": {"cell_angstrom": [10.5, 10.5, 29.0], "elements": "O O O O O O O O O Si O O Si Si O Si Si Si O O O O O O O Si O O O O O Si O O O O O O O O O O Si Si Si O Si O O O Si O O O Si Si O O Si Si Si O Si O Si Si O O Si O Si Si O Hf O O Hf Hf Hf O O Hf Hf O O O O Hf O O O O Hf Hf Hf Hf Hf O O O O Hf Hf O O O Hf O Hf O O O Hf Hf O O Hf O O Hf O Hf O O O Hf Hf O O O O O O Hf O O O O O O O O O O Lu O O Lu O Lu O Lu O Lu O Lu O O O O O O Lu Lu", "tags": "01101110110101000101001000100111001000011100110111111101000100000100111121112212122111121122111111222112222212221121222222121221111122122212111111111111111111111111", "positions_angstrom": [[2.528, 2.356, 7.759], [1.287, 9.781, 9.481], [3.7, 6.067, 15.902], [9.384, 2.866, 5.486], [5.15, 1.751, 10.74], [2.118, 7.852, 11.031], [3.094, 4.192, 10.98], [5.701, 1.542, 8.144], [9.61, 0.569, 10.383], [2.341, 8.551, 9.585], [9.777, 0.232, 5.756], [7.511, 7.788, 12.714], [1.121, 2.605, 8.533], [0.13, 9.824, 15.281], [4.651, 5.591, 5.216], [5.046, 5.304, 8.37], [5.757, 1.38, 6.531], [10.14, 9.716, 9.685], [10.267, 6.33, 7.572], [1.083, 3.618, 12.785], [6.161, 8.542, 7.874], [0.676, 4.146, 8.376], [4.962, 0.674, 13.332], [8.3, 8.687, 6.204], [2.06, 7.514, 8.357], [2.782, 2.344, 6.14], [3.668, 6.338, 12.527], [6.246, 7.569, 5.431], [6.214, 5.723, 7.339], [9.725, 8.372, 10.432], [3.91, 8.971, 9.345], [8.136, 3.879, 10.6], [2.756, 3.814, 5.452], [6.211, 10.37, 6.057], [7.425, 2.802, 9.613], [10.495, 1.789, 7.691], [9.468, 9.701, 8.21], [2.093, 6.323, 6.047], [4.251, 1.66, 5.918], [6.327, 8.516, 10.47], [1.296, 2.426, 10.172], [7.197, 4.979, 11.284], [6.706, 8.83, 6.377], [8.045, 3.649, 6.072], [6.736, 7.013, 13.887], [5.427, 3.238, 12.871], [3.29, 5.213, 6.035], [4.004, 9.02, 12.393], [10.028, 1.044, 12.924], [4.964, 6.56, 9.404], [4.66, 1.916, 12.34], [5.286, 4.007, 9.322], [6.836, 3.642, 16.12], [8.891, 2.885, 11.614], [1.117, 7.121, 7.086], [8.97, 1.203, 11.73], [1.428, 1.684, 5.491], [7.371, 4.934, 5.244], [9.78, 4.975, 8.338], [2.09, 3.1, 11.478], [6.162, 5.963, 5.733], [6.855, 2.518, 6.096], [9.676, 9.382, 6.639], [8.59, 4.231, 7.512], [10.389, 1.69, 6.06], [5.356, 8.212, 9.259], [3.717, 4.89, 7.565], [0.492, 8.458, 6.394], [3.001, 7.737, 12.4], [9.157, 5.009, 9.834], [5.85, 2.455, 9.458], [0.075, 4.778, 13.555], [3.579, 9.146, 23.784], [1.132, 2.31, 17.586], [7.315, 2.662, 19.251], [0.66, 8.711, 16.48], [1.83, 2.746, 23.354], [1.831, 7.994, 23.351], [6.958, 9.495, 18.452], [7.082, 6.705, 23.72], [1.777, 6.231, 17.626], [3.579, 5.33, 22.253], [5.33, 7.994, 23.352], [4.991, 8.367, 18.553], [9.809, 5.717, 12.546], [10.126, 0.785, 15.914], [7.021, 5.389, 20.102], [0.084, 0.081, 22.253], [5.45, 0.385, 17.984], [1.85, 0.42, 17.81], [0.078, 3.896, 23.777], [5.329, 9.461, 21.964], [8.871, 1.389, 19.622], [3.568, 9.876, 18.278], [5.513, 6.764, 19.69], [6.928, 4.208, 17.943], [5.427, 1.69, 19.592], [7.25, 8.376, 16.858], [0.081, 6.707, 23.72], [3.582, 1.456, 23.726], [1.831, 4.21, 21.962], [0.351, 9.618, 18.497], [1.996, 6.966, 15.649], [8.833, 9.465, 21.96], [1.832, 1.483, 21.772], [8.834, 6.736, 21.766], [8.83, 2.744, 23.346], [0.081, 9.148, 23.778], [0.359, 1.997, 14.417], [7.078, 3.894, 23.773], [5.327, 1.482, 21.766], [7.082, 1.455, 23.717], [8.806, 6.449, 19.616], [1.611, 6.719, 19.532], [5.33, 6.733, 21.768], [10.174, 7.776, 18.914], [5.329, 2.744, 23.347], [8.83, 4.213, 21.959], [8.836, 1.485, 21.764], [0.08, 5.33, 22.252], [1.833, 6.732, 21.768], [7.081, 0.078, 22.251], [0.042, 0.208, 20.126], [3.58, 3.897, 23.779], [2.263, 8.013, 13.886], [7.079, 5.33, 22.251], [3.58, 0.079, 22.257], [9.876, 2.539, 18.424], [2.126, 8.659, 19.14], [0.066, 5.534, 20.138], [3.559, 5.931, 19.824], [3.836, 0.392, 20.008], [1.833, 9.458, 21.96], [8.832, 7.997, 23.348], [7.023, 0.301, 20.129], [3.58, 6.705, 23.723], [0.081, 1.455, 23.723], [5.328, 4.211, 21.957], [7.283, 7.925, 19.685], [7.081, 9.146, 23.777], [2.232, 3.448, 18.583], [7.753, 6.299, 14.964], [1.576, 2.859, 15.762], [8.836, 10.281, 18.262], [8.981, 7.41, 16.202], [9.483, 8.879, 14.712], [3.608, 8.987, 16.293], [3.441, 9.896, 14.27], [5.979, 5.658, 13.49], [7.225, 4.056, 14.153], [5.586, 5.837, 17.876], [3.559, 4.778, 17.765], [1.418, 0.016, 14.482], [4.922, 5.031, 11.64], [8.457, 5.68, 17.815], [8.678, 6.856, 11.261], [0.769, 5.696, 14.75], [2.99, 1.956, 12.291], [7.548, 0.59, 12.084], [5.026, 3.337, 18.527], [5.744, 8.195, 14.428], [9.568, 3.678, 14.316], [5.224, 7.529, 16.388], [6.207, 9.526, 12.325]]}, "structure_after_r2SCAN": {"cell_angstrom": [10.5, 10.5, 29.0], "elements": "O O O O O O O O O Si O O Si Si O Si Si Si O O O O O O O Si O O O O O Si O O O O O O O O O O Si Si Si O Si O O O Si O O O Si Si O O Si Si Si O Si O Si Si O O Si O Si Si O Hf O O Hf Hf Hf O O Hf Hf O O O O Hf O O O O Hf Hf Hf Hf Hf O O O O Hf Hf O O O Hf O Hf O O O Hf Hf O O Hf O O Hf O Hf O O O Hf Hf O O O O O O Hf O O O O O O O O O O Lu O O Lu O Lu O Lu O Lu O Lu O O O O O O Lu Lu", "tags": "01101110110101000101001000100111001000011100110111111101000100000100111121112212122111121122111111222112222212221121222222121221111122122212111111111111111111111111", "positions_angstrom": [[2.528, 2.356, 7.759], [1.34, 9.858, 9.367], [3.897, 6.273, 15.805], [9.384, 2.866, 5.486], [5.214, 1.766, 10.734], [2.146, 7.991, 11.008], [3.19, 4.258, 10.913], [5.701, 1.542, 8.144], [9.71, 0.681, 10.316], [2.364, 8.607, 9.528], [9.777, 0.232, 5.756], [7.646, 7.873, 12.625], [1.121, 2.605, 8.533], [0.301, 9.958, 15.162], [4.651, 5.591, 5.216], [5.046, 5.304, 8.37], [5.757, 1.38, 6.531], [10.207, 9.8, 9.645], [10.267, 6.33, 7.572], [1.196, 3.735, 12.719], [6.161, 8.542, 7.874], [0.676, 4.146, 8.376], [5.102, 0.788, 13.309], [8.3, 8.687, 6.204], [2.06, 7.514, 8.357], [2.782, 2.344, 6.14], [3.711, 6.468, 12.458], [6.246, 7.569, 5.431], [6.214, 5.723, 7.339], [9.833, 8.484, 10.454], [3.934, 8.995, 9.279], [8.168, 3.903, 10.597], [2.756, 3.814, 5.452], [6.211, 10.37, 6.057], [7.473, 2.811, 9.618], [10.495, 1.789, 7.691], [9.468, 9.701, 8.21], [2.093, 6.323, 6.047], [4.251, 1.66, 5.918], [6.346, 8.525, 10.449], [1.361, 2.468, 10.169], [7.257, 5.006, 11.308], [6.706, 8.83, 6.377], [8.045, 3.649, 6.072], [6.863, 7.125, 13.804], [5.507, 3.346, 12.822], [3.29, 5.213, 6.035], [4.096, 9.148, 12.307], [10.16, 1.124, 12.867], [4.973, 6.565, 9.404], [4.75, 2.013, 12.32], [5.344, 4.014, 9.3], [7.069, 3.815, 16.019], [8.963, 2.951, 11.612], [1.117, 7.121, 7.086], [9.084, 1.269, 11.692], [1.428, 1.684, 5.491], [7.371, 4.934, 5.244], [9.78, 4.975, 8.338], [2.184, 3.176, 11.428], [6.162, 5.963, 5.733], [6.855, 2.518, 6.096], [9.676, 9.382, 6.639], [8.59, 4.231, 7.512], [10.389, 1.69, 6.06], [5.366, 8.219, 9.25], [3.717, 4.89, 7.565], [0.492, 8.458, 6.394], [3.075, 7.884, 12.34], [9.173, 5.031, 9.827], [5.897, 2.466, 9.446], [0.208, 4.893, 13.503], [3.844, 9.397, 23.658], [1.374, 2.525, 17.462], [7.568, 2.877, 19.126], [0.867, 8.868, 16.357], [2.095, 2.996, 23.228], [2.096, 8.245, 23.226], [7.192, 9.719, 18.323], [7.347, 6.956, 23.595], [1.987, 6.411, 17.544], [3.844, 5.581, 22.128], [5.595, 8.244, 23.227], [5.224, 8.598, 18.472], [9.92, 5.81, 12.491], [10.307, 0.908, 15.824], [7.286, 5.618, 19.984], [0.348, 0.332, 22.127], [5.684, 0.616, 17.868], [2.092, 0.639, 17.676], [0.343, 4.147, 23.652], [5.594, 9.712, 21.838], [9.121, 1.601, 19.494], [3.802, 10.112, 18.184], [5.777, 6.986, 19.568], [7.183, 4.416, 17.827], [5.684, 1.915, 19.473], [7.459, 8.572, 16.742], [0.346, 6.957, 23.594], [3.846, 1.707, 23.6], [2.096, 4.461, 21.836], [0.58, 9.846, 18.349], [2.155, 7.093, 15.564], [9.097, 9.716, 21.834], [2.097, 1.734, 21.646], [9.098, 6.986, 21.64], [9.095, 2.994, 23.221], [0.346, 9.399, 23.652], [0.532, 2.12, 14.317], [7.342, 4.145, 23.648], [5.592, 1.732, 21.64], [7.346, 1.706, 23.591], [9.068, 6.681, 19.495], [1.859, 6.968, 19.425], [5.595, 6.984, 21.643], [10.422, 8.012, 18.812], [5.593, 2.995, 23.222], [9.094, 4.464, 21.833], [9.101, 1.736, 21.638], [0.344, 5.58, 22.126], [2.098, 6.983, 21.643], [7.345, 0.329, 22.126], [0.291, 0.426, 19.994], [3.845, 4.148, 23.654], [2.378, 8.175, 13.836], [7.344, 5.581, 22.126], [3.845, 0.33, 22.132], [10.12, 2.756, 18.303], [2.36, 8.896, 19.021], [0.323, 5.772, 20.026], [3.812, 6.162, 19.711], [4.087, 0.626, 19.905], [2.098, 9.709, 21.834], [9.096, 8.247, 23.223], [7.273, 0.524, 20.007], [3.845, 6.956, 23.598], [0.345, 1.706, 23.598], [5.593, 4.462, 21.832], [7.539, 8.149, 19.548], [7.346, 9.397, 23.651], [2.516, 3.622, 18.446], [7.89, 6.431, 14.874], [1.769, 3.014, 15.614], [9.066, 10.499, 18.146], [9.158, 7.539, 16.072], [9.653, 9.016, 14.593], [3.826, 9.205, 16.227], [3.584, 10.037, 14.211], [6.06, 5.791, 13.447], [7.366, 4.184, 14.016], [5.849, 6.062, 17.755], [3.816, 4.997, 17.671], [1.578, 0.165, 14.371], [4.986, 5.155, 11.6], [8.72, 5.881, 17.701], [8.781, 6.917, 11.177], [0.917, 5.82, 14.677], [3.079, 2.055, 12.288], [7.666, 0.648, 12.021], [5.289, 3.575, 18.432], [5.902, 8.346, 14.321], [9.709, 3.796, 14.262], [5.415, 7.745, 16.307], [6.304, 9.603, 12.271]]}, "run_times": ["melt and quench of 2 cells with the learned potential PET-MAD, 64 runs (164 atoms): 2,737 to 4,659 s each on 4 vCPUs (AMD EPYC, Intel Xeon).", "r²SCAN relaxation, 128 runs (164 atoms): 130 to 1,307 s each on 16 vCPUs (AMD EPYC, Intel Xeon).", "HSE06 single point, 4 runs (164 atoms): 473 to 563 s each on 16 vCPUs (AMD EPYC)."]}